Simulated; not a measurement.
{"formula": "Rb4AuO4", "space_group": "I4/m", "property": "effective masses", "method": {"name": "r²SCAN without spin–orbit coupling or phonons, as the bare bands' conductivity masses, averaged over each edge's carriers at 300 K", "program": "The DFT code and BoltzTraP2 26.3.1"}, "notes": ["A carrier's mass is the harmonic mean over directions.", "The distance to the next band is the least at one k-point, among the states within 0.1 eV of the edge.", "A density-of-states mass is that of one band with both spins which would hold as many carriers.", "Spin–orbit coupling on its heavy atoms can change the masses markedly.", "The moments are held in their order, which a real crystal may have lost at 300 K. Another order, even of nearly the same energy, can halve or double a heavy mass.", "Values are capped at 50 mₑ. A heavier mass is only rough, and the interpolation's noise can make it far too light.", "Coordinates of k are in the reciprocal axes of the conventional cell.", "The remaining notes are on the crystal's structure and ground state.", "The ground state's two gaps alone don't show whether spin–orbit coupling has inverted the bands.", "r²SCAN can choose the wrong magnetic order, or give one to a crystal that really has none."], "caution": "Some of these results are doubtful; see the notes after them.", "structure": {"cell": {"a": 8.155, "c": 5.706}, "sites": [["Rb", "8h", 0.204, 0.4047, 0], ["Au", "2a", 0, 0, 0], ["O", "8h", 0.0741, 0.7681, 0]], "relaxed_in": "r²SCAN", "starting_structure": "a calculated one from the Alexandria database"}, "values": {"electron_mass_mₑ": 9.5, "electron_masses_by_direction_mₑ": {"in the ab plane": 6.6, "along c": "over 50"}, "electron_density_of_states_mass_mₑ": 7.3, "effective_density_of_conduction_states_at_300_K_per_cm3": 4.9e+20, "conduction_bottom_at": "zone-boundary point k = (0.5, 0.5, 0.5)", "distance_to_the_next_conduction_band_of_its_spin_eV": 2.72, "distance_to_the_conduction_bottom_of_the_other_spin_eV": 2.64, "hole_mass_mₑ": 3.6, "hole_masses_by_direction_mₑ": {"in the ab plane": 25, "along c": 1.3}, "hole_density_of_states_mass_mₑ": 6.2, "effective_density_of_valence_states_at_300_K_per_cm3": 3.9e+20, "valence_top_at": "zone-boundary point k = (0.5, 0.5, 0)", "distance_to_the_next_valence_band_of_its_spin_eV": 0.0, "distance_to_the_valence_top_of_the_other_spin_eV": 0.16}, "ground_state": {"method": "r²SCAN", "program": "dft", "energy_above_hull_meV_per_atom": 54, "magnetic_order": "ferromagnetic", "kind_of_order_is_decided_in_this_method": false}, "notes_on_the_results": {"notes": ["Electrons, whose edge lies at the zone-boundary point k = (0.5, 0.5, 0.5): 6.58 mₑ in the ab plane and 85 along c, with a harmonic mean of 9.50. Their density-of-states mass, that of one band with both spins which would hold as many carriers as all their valleys do, is 7.29 mₑ. At the edge's own wavevector, the next band of its spin lies 2.78 eV higher. Among the states within 0.1 eV of the edge, that vertical distance falls to about 2.72 eV. The other spin's edge lies about 2.64 eV higher.", "HSE06 puts the valence top near k = (0.33, 0.33, 0), so the holes' masses may differ from these.", "The gap of these bands, 0.12 eV, is well under HSE06's, 1.02, so their edges may be other states than the real ones, or have other shapes.", "The remaining notes are on the crystal's structure and ground state.", "The magnetic order is undecided, since the lowest states are too close to rank with confidence.", "The gap depends on the order: in r²SCAN and on the same k-points, another state, with opposed spins and no net moment, has a gap that is 0.11 eV wider.", "In r²SCAN, a gap as narrow as this crystal's is often half the real one, or less."], "on_the_method": {"known_error": "We have no test on magnets or on bands as narrow as its electrons' and holes', whose masses depend strongly on the functional, and whose real carriers often hop as small polarons."}}, "run_times": {"this_property": ["r²SCAN single point with band energies, 5 runs (9 atoms, 256 k-points, spin-polarised): from 10 s (bands at 50 k-points) to 17 s (bands at 320 k-points) on 16 vCPUs, summing to 67 s.", "BoltzTraP2, band interpolation and Boltzmann transport (9 atoms, 7 bands, 529 irreducible k-points): 6 s on 4 vCPUs (AMD EPYC).", "Together these used 18 vCPU-minutes."]}}